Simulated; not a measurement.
{"formula": "ScNbIr2Bi2", "space_group": "Pmn2_1", "property": "orbital make-up of the electronic states", "method": {"name": "r²SCAN, with Löwdin's projections of the states", "program": "our DFT code", "known_error": "In our tests on 61 crystals, our DFT code and VASP agreed within 0.05 eV on a centre and 1 point on a share nine times in ten, but another choice of orbitals often changes a share by 10 to 60% of itself, and typically moves a centre by 0.1 eV, or by 0.3 for an early metal's d and 0.7 for a metal's p."}, "notes": ["Our DFT code projects the states on free atoms' orbitals, made orthogonal by Löwdin's method, and our own script averages over energy, so counts and shares are approximate.", "A shell's centre is the mean energy of the middle 80% of its filled states, over all its element's atoms, and its marks are the means around their 10% and 90% points. Its count includes its share of the bonds, so a formally empty shell has one too.", "Energies are from the valence-band top, and states are counted down to −12 eV, or −17 for Sc 3d, Nb 4d, Bi 6s and Bi 6p. A shell may have gaps between its marks, so its centre is a mean and needn't be a level. Weight in a distant band can pull a mark far out, and the centre too.", "The shares of the highest filled and the lowest empty state are means over any states that are degenerate with them. Those within 0.3 eV can differ, since a flatter band nearby can outweigh that state.", "The rest of the states lies in shells that aren't named, such as most elements' outer s, or in no orbital, as between the atoms. At the lowest empty state it is so large that the named shells are a poor description. Most metals' empty p shells aren't projected on, so their neighbours' counts and shares take in part of that weight.", "The d shell of Sc is wide enough to take in part of the neighbours' states, so its weight in the filled states can be too high.", "These states are calculated without spin–orbit coupling, which would split Bi 6p and Ir 5d.", "The remaining notes are on the crystal's structure and ground state.", "Without spin–orbit coupling, the gap in r²SCAN of a compound of Pb, Bi or Po can be far wider than the real one, as it is in PbTe and Bi₂Te₃."], "structure": {"cell": {"a": 4.511, "b": 9.007, "c": 6.37}, "sites": [["Sc", "2a", 0, 0.1249, 0], ["Nb", "2a", 0, 0.6229, 0.023], ["Ir", "2a", 0, 0.3871, 0.2813], ["Ir", "2a", 0, 0.8603, 0.2437], ["Bi", "2a", 0, 0.1185, 0.4969], ["Bi", "2a", 0, 0.6327, 0.5292]], "relaxed_in": "r²SCAN", "starting_structure": "a calculated one from the Open Quantum Materials Database"}, "values": {"filled_shells": {"Sc 3d": {"electrons_per_atom": 1.8, "centre_eV": -2.05, "lower_mark_eV": -5.9, "upper_mark_eV": -0.5}, "Nb 4d": {"electrons_per_atom": 4.1, "centre_eV": -2.69, "lower_mark_eV": -5.4, "upper_mark_eV": -0.8}, "Ir 5d": {"electrons_per_atom": 8.1, "centre_eV": -3.05, "lower_mark_eV": -4.7, "upper_mark_eV": -1.5}, "Bi 6s": {"electrons_per_atom": 1.6, "centre_eV": -11.85, "lower_mark_eV": -12.4, "upper_mark_eV": -7.9}, "Bi 6p": {"electrons_per_atom": 3.5, "centre_eV": -3.74, "lower_mark_eV": -5.8, "upper_mark_eV": -1.0}}, "shares_within_0.3_eV_of_the_valence_band_top_percent": {"Sc 3d": 40, "Nb 4d": 21, "Bi 6p": 15, "Ir 5d": 15, "Bi 6s": 1, "the rest": 7}, "shares_within_0.3_eV_of_the_conduction_band_bottom_percent": {"Nb 4d": 66, "Bi 6s": 8, "Ir 5d": 7, "Sc 3d": 5, "Bi 6p": 5, "the rest": 9}, "shares_of_the_highest_filled_state_percent": {"Sc 3d": 45, "Nb 4d": 24, "Ir 5d": 13, "Bi 6p": 11, "the rest": 7}, "shares_of_the_lowest_empty_state_percent": {"Bi 6s": 46, "Ir 5d": 2, "Nb 4d": 1, "Bi 6p": 1, "the rest": 50}}, "ground_state": {"method": "r²SCAN", "program": "our DFT code", "energy_above_hull_meV_per_atom": 24, "magnetic_order": "none"}, "run_times": {"this_property": ["Our DFT code, r²SCAN single point with density of states (12 atoms, 140 k-points, 648-point k-mesh for the density of states): 62 s on 16 vCPUs (AMD EPYC)."]}}